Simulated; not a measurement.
{"formula": "La3Pt2Sn7", "space_group": "Cmmm", "property": "relaxed structure and formation energy", "method": {"name": "r²SCAN", "program": "our DFT code", "known_error": "On alloys and other crystals with few anions or none in our tests, it missed measured formation enthalpies by 0.05 eV per atom and volumes by 1.5% on average. Its competing phases and elements may have used any of our builds. Put on one zero, their energies agreed within 0.13 meV per atom in nine of ten, but about one magnetic run in fifty ended in another state."}, "notes": ["A learned potential took the relaxation's first steps, and DFT finished it. No distortion of lower symmetry was looked for, except any that an order of spins or orbitals brings, so the crystal may be unstable against one.", "The values with spin–orbit coupling rest on a further run, with no atom moved. All the others leave it out. In our tests on six compounds, our DFT code and VASP differed by 0.01 eV per atom on average in the coupling's effect on the formation energy.", "The hull is built from a list of measured and predicted phases of these elements, in the same method. Most of those were relaxed by a learned potential and then loosely by DFT, which in a few left the potential's cell as it was.", "In our tests the cohesive energies of 22 transition metals missed by 0.4 eV per atom on average, and a compound carries its elements' errors in proportion.", "The states at the Fermi level are averaged over about 0.1 eV.", "A label such as La1 counts that element's sites, in the structure's order.", "The formation energy is relative to double hcp La, fcc Pt and grey Sn.", "Our list of phases has no other structure of this formula, so none was compared.", "r²SCAN puts grey tin, the reference for Sn, about 0.1 eV per atom too far below white tin, the metal (against the real difference in Mehl et al., arXiv:2010.07168). So a metal's formation energy can be about 0.1 eV too high for each Sn atom, as our fit to measured intermetallics also finds, with a wide scatter. That changes its energy above the hull only where elemental Sn is a competing phase."], "values": {"formation_energy_eV_per_atom": -0.801, "energy_above_hull_meV_per_atom": 19, "cohesive_energy_eV_per_atom": 4.63, "band_gap_eV": 0.0, "states_at_fermi_level_per_eV_per_atom": 0.32, "unenhanced_sommerfeld_coefficient_mJ_per_K2_per_mol_of_atoms": 0.76, "density_g_per_cm3": 8.68, "volume_Å3_per_atom": 26.11, "magnetic_order": "none", "formation_energy_with_spin_orbit_eV_per_atom": -0.791, "band_gap_with_spin_orbit_eV": 0.0, "states_at_fermi_level_with_spin_orbit_per_eV_per_atom": 0.33, "dimensions_of_bonding": 3, "is_polar": false, "nearest_neighbours_Å": {"Pt–Sn": 2.6, "La–Sn": 3.33}, "neighbours": {"La1": "12 Sn (4 at 3.33, 4 at 3.38 and 4 at 3.39 Å)", "La2": "10 Sn at 3.51 to 3.61 Å and 4 Pt at 3.64 Å", "Pt": "5 Sn (1 at 2.60, 2 at 2.66 and 2 at 2.67 Å) and 5 La (4 at 3.64 and 1 at 3.69 Å)", "Sn1": "4 La at 3.33 Å and 8 Sn (4 at 3.38 and 4 at 3.39 Å) [cuboctahedron]", "Sn2": "1 Pt at 2.60 Å, 2 Sn at 2.84 Å and 6 La (4 at 3.51 and 2 at 3.58 Å)", "Sn3 and Sn4": "2 Pt at 2.66 to 2.67 Å (124° apart), 6 Sn at 3.33 to 3.39 Å and 4 La at 3.38 to 3.61 Å [distorted cuboctahedron]"}, "lowest_mixture_of_other_formulas": [{"formula": "LaPtSn2", "space_group": "Immm", "share_of_atoms": 0.667, "formation_energy_eV_per_atom": -0.95, "structure_is_from": "Alexandria"}, {"formula": "La2Sn5", "space_group": "Cmmm", "share_of_atoms": 0.292, "formation_energy_eV_per_atom": -0.641, "structure_is_from": "the Materials Project"}, {"formula": "Sn", "share_of_atoms": 0.042}], "energy_above_that_mixture_meV_per_atom": 19}, "structure": {"cell": {"a": 4.72, "b": 28.293, "c": 4.692}, "sites": [["La", "2a", 0, 0, 0], ["La", "4j", 0, 0.3177, 0.5], ["Pt", "4i", 0, 0.1304, 0], ["Sn", "2c", 0.5, 0, 0.5], ["Sn", "4i", 0, 0.2222, 0], ["Sn", "4i", 0, 0.4139, 0], ["Sn", "4j", 0, 0.0859, 0.5]], "relaxed_in": "r²SCAN", "before_relaxation": {"source": "a guess, made by putting other elements into another crystal's structure, and relaxing or resizing it with learned potentials", "space_group": "Cmmm", "cell": {"a": 4.715, "b": 28.434, "c": 4.677}, "sites": [["La", "2a", 0, 0, 0], ["La", "4j", 0, 0.3177, 0.5], ["Pt", "4i", 0, 0.1307, 0], ["Sn", "2c", 0.5, 0, 0.5], ["Sn", "4i", 0, 0.2222, 0], ["Sn", "4i", 0, 0.4139, 0], ["Sn", "4j", 0, 0.0855, 0.5]]}}, "notes_on_the_results": {"notes": ["The relaxed crystal is itself among the listed phases, one built by analogy with a form of La₃Ni₂Sn₇.", "No lower state came from starting with parallel or opposed spins."]}, "run_times": {"relaxation_and_ground_state": ["The learned potential PET-MAD, first guess at the structure, which DFT may not use (12 atoms): 8 s on 4 vCPUs (Intel Xeon).", "Our DFT code, r²SCAN single point, 9 runs (12 atoms): from 14 s (112 k-points, light settings) to 36 s (112 k-points, spin-polarised, light settings) on 4 vCPUs (AMD EPYC), summing to 3.3 min.", "Our DFT code, r²SCAN single point, 5 runs: from 8 s (12 atoms, 288 k-points) to 37 s (24 atoms, 98 k-points, spin-polarised, light settings) on 16 vCPUs (AMD EPYC), summing to 1.9 min.", "Our DFT code, r²SCAN relaxation (12 atoms, 120 k-points, 5 steps): 14 s on 16 vCPUs (AMD EPYC).", "Our DFT code, r²SCAN single point with band energies (12 atoms, 144 k-points, bands at 150 k-points): 20 s on 16 vCPUs (AMD EPYC).", "Our DFT code, r²SCAN single point with density of states (12 atoms, 54 k-points, 432-point k-mesh for the density of states): 11 s on 16 vCPUs (AMD EPYC).", "Our DFT code, r²SCAN+SOC single point with density of states (12 atoms, 54 k-points, 432-point k-mesh for the density of states): 33 s on 16 vCPUs (AMD EPYC).", "Together these used 65 vCPU-minutes."]}}